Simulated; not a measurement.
{"material": "amorphous Si₂N₂O", "defect": "interstitial O", "method": "These results are calculated by density functional theory, in the hybrid HSE06 unless a key names another functional. The film is modelled by 6 periodic cells, with no surface, which were chosen from 32 for a low energy, a wide gap and few dangling bonds. First the learned potential PET-MAD-S 1.6 quenched 1 from the melt at about 60 K/ps, with springs to keep hot anions from pairing; learned NEP potentials quenched 5 from the melt at about 4 K/ps and a chosen density, with springs against gas molecules, and the learned PET-MAD-S 1.6 annealed those. r²SCAN then aged each by keeping whichever of over 100 local disturbances lowered it, and r²SCAN+rVV10 relaxed it to zero stress. Plain r²SCAN then relaxed its atoms once more. Each site is a random hollow of a cell. The film only relaxes about the defect, and isn't melted or annealed with it. The search can move the defect by a bond or more, and to another place at each charge. Our plane-wave PAW DFT code relaxed each charge at fixed volume and spin, first in r²SCAN (500 eV) from distorted starts and from the neighbouring charges' structures, and then in HSE06 (450 eV) from the best of those, at the k-point (¼, ¼, ¼), with Γ too for the band edges. Spin–orbit coupling and zero-point motion are left out. Charged cells have Kumagai and Oba's correction, and vertical levels that of Gake et al., both in our own code, with the film's dielectric constants from perturbation theory in r²SCAN, at Γ in one to three of its cells.", "known_error": "In our tests, mostly on vacancies, H and main-group guests in oxides and nitrides, a site's thermodynamic level in HSE06 moved by 0.05 eV in VASP at the same structures (root mean square), by 0.2 in a cell four times as large, and by 0.2 with 60% more starts, which moved a mean of six sites by 0.1. Most hardly moved, and a few by 1 eV or more. Those starts moved HSE06's vertical levels by 0.4 eV, and formation energies in both HSE06 and r²SCAN by 0.2, apart from two sites in Si₃N₄. Where we compared them, HSE06's gaps of such cells lay from about 1.5 eV under measured ones (SiO₂ and AlN) to about 1 over (Nb₂O₅), so whether a level near an edge is in a real film's gap isn't settled.", "check_against_measurements": "We found no measured level of an identified defect in an amorphous nitride. In HSE06, eleven vertical levels in amorphous oxides were 0.9 eV from measured absorption, photoemission and detrapping energies (root mean square), which misses our bar of 0.6, though an absorption also has the attraction that these leave out. The error in a change was 1.2 eV, against 2.1 for predicting none. HSE06's thermodynamic levels in two silicate glasses failed against redox potentials in melts: under 80% of pairs were in order, and changes were worse than predicting none. A melt compensates each charge and these cells don't, and the errors follow the defect's charge, by about 1 eV for each unit.", "definitions": "A level is the Fermi level at which two relaxed charges are equal in energy, whatever barrier lies between them. A vertical level keeps the atoms of its first charge, and has no attraction between electron and hole. Each method's edges are its own highest filled and lowest empty levels of the same cell with nothing added. They can be tail states, and they and the film's own traps can lie on the miscoordinated atoms that a fast quench leaves. U is the level at which a charge gains an electron less that at which it loses one. It is given only at sites where every carrier is on or beside the defect, so its mean needn't be the difference of the mean levels. A carrier counts as spread if under about half of it lies in a sphere of 15 atoms' volume. So small a cell can't hold a shallow, hydrogen-like state. A state with no unpaired electron is spin-restricted. Each method has its own state of each charge, which is the lowest that it found, except that one with a spread carrier has to be 0.7 eV lower to count, and one with a carrier trapped elsewhere 0.5 eV. Charges that weren't tried can be lower, as the film itself can trap further carriers. A bond is any contact within 0.45 Å of the covalent radii's sum that no third atom bridges at over 80°. Formation energies have the Fermi level at the method's own valence edge, and exchange atoms with O₂ molecules. They leave out what the glass itself gained, where undoing the defect shows a gain. An atom's spin or share is that in its Voronoi cell.", "charges_tried": ["+1", "0", "−1", "−2"], "site": "6 of 6", "place_angstrom": [10.51, 3.65, 1.27], "the_host_cells_atoms_by_number_of_bonds_in_r2scan": {"N": {"3": 44}, "O": {"2": 20, "3": 2}, "Si": {"4": 42, "5": 2}}, "structure_before_relaxing_made_from_the_r2scan_host": {"lattice_angstrom": [[10.602, 0.083, -0.054], [0.084, 11.062, -0.032], [-0.054, -0.032, 10.816]], "positions_angstrom": {"N1": [1.18, 4.73, 6.43], "N2": [1.58, 5.72, 3.87], "N3": [7.95, 3.45, 2.6], "N4": [6.39, 2.63, 0.89], "N5": [0.71, 10.54, 4.69], "N6": [7.68, 6.04, 6.36], "N7": [5.09, 1.87, 3.32], "N8": [0.5, 0.35, 10.41], "N9": [1.75, 10.67, 7.6], "N10": [3.73, 3.99, 5.15], "N11": [10.57, 3.55, 3.62], "N12": [10.17, 7.51, 6.52], "N13": [0.47, 1.92, 6.33], "N14": [1.13, 6.64, 10.46], "N15": [5.77, 1.3, 9.47], "N16": [9.42, 2.08, 1.14], "N17": [5.32, 9.5, 9.59], "N18": [10.58, 5.58, 1.64], "N19": [3.13, 9.51, 5.32], "N20": [6.38, 7.42, 2.72], "N21": [7.07, 0.59, 7.64], "N22": [2.62, 10.17, 10.61], "N23": [6.09, 7.38, 8.45], "N24": [8.04, 8.15, 4.47], "N25": [5.72, 9.97, 3.44], "N26": [0.22, 8.9, 9.09], "N27": [7.38, 8.5, 0.16], "N28": [8.34, 10.9, 10.56], "N29": [8.08, 9.09, 7.98], "N30": [3.73, 8.57, 7.42], "N31": [8.54, 4.3, 10.58], "N32": [3.04, 10.73, 2.77], "N33": [9.77, 10.49, 6.89], "N34": [2.86, 6.34, 1.61], "N35": [1.71, 4.02, 0.22], "N36": [4.87, 0.29, 1.04], "N37": [4.46, 8.61, 1.33], "N38": [9.27, 6.07, 4.09], "N39": [8.59, 10.11, 2.65], "N40": [3.58, 7.42, 9.87], "N41": [3.68, 2.65, 10.72], "N42": [8.71, 1.93, 9.42], "N43": [9.44, 1.37, 3.97], "N44": [8.12, 6.32, 1.61], "O45": [0.46, 10.69, 2.09], "O46": [4.87, 2.58, 7.28], "O47": [5.35, 7.4, 5.78], "O48": [2.03, 2.79, 8.4], "O49": [5.41, 4.29, 3.02], "O50": [7.57, 10.56, 5.29], "O51": [3.0, 5.02, 9.05], "O52": [4.33, 0.14, 7.2], "O53": [5.16, 5.25, 7.16], "O54": [7.67, 3.92, 7.96], "O55": [6.46, 3.69, 5.6], "O56": [5.51, 6.3, 0.45], "O57": [1.63, 7.01, 8.02], "O58": [2.65, 6.65, 5.86], "O59": [9.03, 3.58, 5.77], "O60": [1.61, 8.43, 3.27], "O61": [1.81, 1.58, 1.53], "O62": [2.93, 3.52, 2.62], "O63": [3.9, 7.56, 3.81], "O64": [10.26, 3.92, 8.35], "O65": [10.0, 8.79, 0.72], "O66": [9.3, 6.73, 10.06], "Si67": [0.99, 6.46, 6.71], "Si68": [0.83, 3.27, 7.41], "Si69": [1.46, 5.56, 0.87], "Si70": [4.6, 0.22, 2.77], "Si71": [0.49, 0.11, 6.39], "Si72": [4.19, 3.35, 3.59], "Si73": [10.58, 5.25, 3.33], "Si74": [7.97, 6.9, 3.22], "Si75": [5.02, 3.87, 6.34], "Si76": [5.09, 8.48, 2.91], "Si77": [1.33, 10.3, 9.33], "Si78": [4.08, 7.1, 0.64], "Si79": [2.56, 2.9, 1.18], "Si80": [10.09, 2.6, 5.0], "Si81": [8.82, 3.58, 9.04], "Si82": [7.42, 0.81, 9.34], "Si83": [8.55, 9.61, 0.88], "Si84": [2.66, 3.58, 9.68], "Si85": [7.76, 4.31, 6.38], "Si86": [2.15, 9.88, 3.95], "Si87": [10.47, 7.86, 10.28], "Si88": [4.6, 8.18, 8.77], "Si89": [8.03, 3.11, 0.84], "Si90": [3.24, 10.12, 6.94], "Si91": [9.8, 8.94, 7.67], "Si92": [5.43, 1.14, 7.81], "Si93": [4.38, 9.95, 0.17], "Si94": [2.38, 5.04, 5.22], "Si95": [8.05, 10.49, 6.83], "Si96": [1.72, 11.09, 1.07], "Si97": [9.41, 2.57, 2.75], "Si98": [3.81, 7.97, 5.78], "Si99": [6.9, 8.67, 9.28], "Si100": [6.31, 2.99, 2.57], "Si101": [2.34, 6.48, 9.31], "Si102": [8.84, 7.02, 5.48], "Si103": [10.1, 10.91, 3.35], "Si104": [6.14, 6.57, 6.96], "Si105": [2.43, 7.05, 3.11], "Si106": [5.16, 1.74, 0.12], "Si107": [7.42, 9.69, 3.92], "Si108": [9.22, 5.72, 0.52], "Si109": [6.75, 7.16, 1.07], "Si110": [9.57, 1.02, 10.62], "O111": [10.51, 3.65, 1.27]}}, "gap_in_hse06_ev": 4.62, "gap_in_r2scan_ev": 3.67, "levels": [{"charges": "+1/0", "above_valence_edge_in_hse06_ev": 0.97, "below_conduction_edge_in_hse06_ev": 3.65, "above_valence_edge_in_r2scan_ev": 0.4, "notes_on_hse06": ["Here a carrier lies mainly on the film's atoms beyond the defect's first neighbours at charge +1, in a trap that the film has anyway or that the defect made, or the defect has moved."]}, {"charges": "0/−1", "above_valence_edge_in_hse06_ev": 1.36, "below_conduction_edge_in_hse06_ev": 3.26, "above_valence_edge_in_r2scan_ev": 0.47}, {"charges": "−1/−2", "above_valence_edge_in_hse06_ev": 1.69, "below_conduction_edge_in_hse06_ev": 2.93, "above_valence_edge_in_r2scan_ev": 1.19}], "vertical_levels": [{"from_charge": "−1", "to_charge": "−2", "above_valence_edge_in_hse06_ev": 3.06, "below_conduction_edge_in_hse06_ev": 1.56}], "u_by_charge_in_hse06_ev": {"−1": 0.34}, "states_in_hse06": [{"charge": "+1", "unpaired_electrons": 1, "carriers": "some trapped elsewhere in the film", "lowest_of_the_charges_tried_at_fermi_levels": "below 0.97 eV", "formation_energy_in_hse06_ev": -1.27, "formation_energy_in_r2scan_ev": -0.8, "correction_included_in_hse06_ev": 0.33, "bonds_of_the_added_O": "N at 1.46, Si at 1.75, Si at 1.82 Å", "O_atoms_that_moved_over_1.2_angstrom_and_may_have_moved_the_defect": 1, "new_bonds_between_anions": ["N11–O111 at 1.46 Å"], "atoms_with_most_spin": [{"atom": "N32", "spin": 0.78, "from_the_added_atom_angstrom": 4.2, "bonds": "Si at 1.72, Si at 1.73 Å"}, {"atom": "N19", "spin": 0.12, "from_the_added_atom_angstrom": 5.3, "bonds": "Si at 1.69, Si at 1.71, Si at 1.74 Å"}], "other_minima": [{"uncorrected_energy_over_this_in_hse06_ev": 0.05, "unpaired_electrons": 1}], "unpaired_electrons_tried_in_either_method": [1, 3], "starts": {"HSE06": 3, "r²SCAN": 36}, "largest_force_ev_per_angstrom": 0.047, "relaxed_positions_of_atoms_that_moved_over_0.15_angstrom": {"N7": [5.28, 1.89, 3.33], "N8": [0.4, 0.34, 10.25], "N10": [3.67, 3.84, 5.12], "N11": [10.71, 3.68, 3.14], "N13": [0.36, 1.83, 6.55], "N18": [10.52, 5.75, 1.55], "N32": [3.3, 10.87, 3.28], "N42": [8.56, 1.98, 9.47], "N43": [9.59, 1.43, 3.91], "O45": [0.62, 10.66, 2.09], "O58": [2.5, 6.91, 5.71], "O59": [9.05, 3.6, 5.56], "O61": [1.97, 1.43, 1.51], "O62": [2.98, 3.39, 2.68], "Si67": [1.14, 6.45, 6.57], "Si70": [4.81, 0.27, 2.84], "Si73": [10.52, 5.41, 3.2], "Si80": [10.13, 2.48, 5.15], "Si94": [2.04, 4.41, 4.97], "Si96": [1.52, 11.15, 0.78], "O111": [11.46, 3.24, 4.31]}}, {"charge": "0", "unpaired_electrons": 0, "carriers": "on or beside the defect", "lowest_of_the_charges_tried_at_fermi_levels": "above 0.97 eV and below 1.36 eV", "formation_energy_in_hse06_ev": -0.3, "formation_energy_in_r2scan_ev": -0.4, "bonds_of_the_added_O": "N at 1.46, Si at 1.75, Si at 1.82 Å", "O_atoms_that_moved_over_1.2_angstrom_and_may_have_moved_the_defect": 1, "new_bonds_between_anions": ["N11–O111 at 1.46 Å"], "other_minima": [{"uncorrected_energy_over_this_in_hse06_ev": 0.06, "unpaired_electrons": 2, "carriers": "some trapped elsewhere in the film"}, {"uncorrected_energy_over_this_in_hse06_ev": 0.09, "unpaired_electrons": 0}, {"uncorrected_energy_over_this_in_hse06_ev": 0.28, "unpaired_electrons": 2, "carriers": "some trapped elsewhere in the film"}], "unpaired_electrons_tried_in_either_method": [0, 2], "starts": {"HSE06": 7, "r²SCAN": 43}, "largest_force_ev_per_angstrom": 0.008, "relaxed_positions_of_atoms_that_moved_over_0.15_angstrom": {"N10": [3.64, 3.82, 5.13], "N11": [10.66, 3.68, 3.17], "N13": [0.36, 1.85, 6.58], "N18": [10.52, 5.76, 1.55], "O58": [2.47, 6.96, 5.69], "O59": [9.05, 3.63, 5.59], "Si67": [1.13, 6.48, 6.56], "Si73": [10.51, 5.42, 3.2], "Si80": [10.12, 2.48, 5.18], "Si94": [2.01, 4.42, 4.97], "O111": [11.44, 3.25, 4.32]}}, {"charge": "−1", "unpaired_electrons": 1, "carriers": "on or beside the defect", "lowest_of_the_charges_tried_at_fermi_levels": "above 1.36 eV and below 1.69 eV", "formation_energy_in_hse06_ev": 1.05, "formation_energy_in_r2scan_ev": 0.07, "correction_included_in_hse06_ev": 0.18, "bonds_of_the_added_O": "Si at 1.63, Si at 1.73 Å", "O_atoms_that_moved_over_1.2_angstrom_and_may_have_moved_the_defect": 1, "atoms_with_most_spin": [{"atom": "N11", "spin": 0.66, "from_the_added_atom_angstrom": 2.2, "bonds": "Si at 1.71, Si at 1.72, Si at 1.86 Å"}, {"atom": "O111", "spin": 0.15}, {"atom": "N3", "spin": 0.11, "from_the_added_atom_angstrom": 4.6, "bonds": "Si at 1.66, Si at 1.67, Si at 1.90 Å"}], "unpaired_electrons_tried_in_either_method": [1], "starts": {"HSE06": 1, "r²SCAN": 36}, "largest_force_ev_per_angstrom": 0.019, "relaxed_positions_of_atoms_that_moved_over_0.15_angstrom": {"N2": [1.53, 5.56, 3.89], "N8": [0.34, 0.59, 9.88], "N11": [10.23, 3.72, 3.44], "N13": [0.26, 1.84, 6.55], "N18": [10.56, 5.73, 1.6], "N42": [8.39, 2.09, 9.66], "N43": [9.62, 1.4, 3.93], "O58": [2.47, 6.94, 5.69], "Si67": [1.13, 6.44, 6.58], "Si73": [10.52, 5.39, 3.26], "Si80": [10.32, 2.65, 4.96], "Si89": [8.04, 2.98, 0.64], "Si94": [2.04, 4.29, 5.02], "Si96": [2.01, 10.98, 1.42], "Si105": [2.46, 6.95, 3.29], "O111": [11.97, 2.95, 4.55]}}, {"charge": "−2", "unpaired_electrons": 0, "lowest_of_the_charges_tried_at_fermi_levels": "above 1.69 eV", "formation_energy_in_hse06_ev": 2.74, "formation_energy_in_r2scan_ev": 1.27, "correction_included_in_hse06_ev": 0.85, "bonds_of_the_added_O": "Si at 1.61, Si at 1.74 Å", "O_atoms_that_moved_over_1.2_angstrom_and_may_have_moved_the_defect": 1, "unpaired_electrons_tried_in_either_method": [0], "starts": {"HSE06": 2, "r²SCAN": 19}, "largest_force_ev_per_angstrom": 0.01, "relaxed_positions_of_atoms_that_moved_over_0.15_angstrom": {"N2": [1.55, 5.55, 3.92], "N3": [7.86, 3.36, 2.47], "N8": [0.32, 0.57, 9.91], "N11": [10.37, 3.66, 3.39], "N13": [0.2, 1.83, 6.55], "N15": [5.64, 1.21, 9.43], "N18": [10.56, 5.73, 1.61], "N42": [8.39, 2.08, 9.64], "N43": [9.61, 1.4, 3.92], "O46": [5.0, 2.58, 7.18], "O58": [2.49, 6.94, 5.7], "O59": [9.22, 3.69, 5.67], "O60": [1.65, 8.34, 3.4], "O61": [1.73, 1.5, 1.42], "Si67": [1.14, 6.44, 6.58], "Si80": [10.44, 2.67, 4.89], "Si85": [7.9, 4.33, 6.27], "Si89": [8.01, 2.98, 0.67], "Si94": [2.09, 4.28, 5.05], "Si96": [1.99, 10.97, 1.42], "Si100": [6.27, 2.96, 2.43], "Si105": [2.45, 6.92, 3.3], "O111": [12.16, 2.87, 4.76]}}]}